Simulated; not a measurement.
{"what": "Modifying a surface, as before an etch: added HF, on 4H-SiC(0001), with one H on each top Si atom", "coverage": "3 HF molecules in the cell, which is 3.1 per nm², or 1/4 for each (1×1) cell of the unreconstructed face", "series": "The coverage changes, through 1, 2, 3, 4 and 6 in the cell.", "method": "Plane-wave PAW DFT in our DFT code, with a smooth cutoff centred on 570 eV, a Γ-centred 3×3 mesh, a dipole correction, and Gaussian smearing of 0.02 eV, extrapolated to zero. Slabs and gases were relaxed in r²SCAN+rVV10. RPBE, rev-vdW-DF2 and HSE06 are single points on the r²SCAN+rVV10 structures and lattice, and of those only rev-vdW-DF2 has dispersion. The cell keeps the untreated lattice, so a modified layer can be strained. Energies have no zero-point, thermal or spin–orbit terms, and none is a barrier. Each slab's energy had a search for lower electronic states, spin-polarised ones included (a lighter one in HSE06). Each gas is the lowest of a few shapes, in each functional's own lowest spin, which needn't be the measured ground state.", "starting_surface": "C₄₈H₂₄Si₄₈, over 98.3 Å². The slab was cut from the bulk crystal, with 4 bilayers and an H-capped back. The lowest bilayer and its H are held. It ends on a hexagonally stacked bilayer, which is one of this polytype's two sorts of terrace.", "search": "Basin hopping with short anneals, on the learned potentials PET-MAD-XS and PET-MAD-S (1.6), which have no spin, tried 10,598 structures, with the added atoms on the surface, in its bonds and beneath it. From the lowest, 200 more were tried on another learned potential. In at least one round the lowest there didn't count, as part of its layer had come off or stood too high. The lowest structures at a neighbouring coverage (after a further search) and with other added elements were also tried here, first on a learned potential. The surface's own atoms could move, but none was added or lost. A structure didn't count if a molecule had come off (but for a hydride that hydrogen bonds hold), if two like added atoms had bonded, if one lay among the held atoms, or if it stood over 6 Å above the starting top. DFT calculated 20 of them and relaxed 17, with PET-MAD-S choosing the optimiser's steps. The lowest in this cell needn't be the real surface's form, nor one that it can reach.", "known_errors": "This kind's check against measurements passed for structures, and missed for energies and levels. In r²SCAN+rVV10, 25 bond lengths of adatoms on metals, Si and Ge were off by a mean 1.3% (0.03 Å), and the commonest site was right in all 30 layers, though for I on Ni(100) the lowest structure was a rebuilt one, and not the measured overlayer. It overbound H, O, Cl and I on metals by a mean 12% of the bond to the free atom (0.41 eV in 14 cases, against a mark of 8%), and by 28% in the four with a halogen. On those 14, rev-vdW-DF2 erred by 12% and RPBE by 5%. They take the lowest calculated coverage, which can be below the measured one. In r²SCAN+rVV10, eight changes of a work function, ionisation energy or electron affinity were off by a mean 38% (0.51 eV, against a mark of 25%), and 11 of 12 measured signs were right. The largest error was 87% (2.6 eV), for O on diamond, where the search found a rebuilt layer that the real surface needn't have. No binding energy was checked on a semiconductor. Against nine measured enthalpies of reactions among main-group gases, the bare electronic energies were off by a mean 2% (0.16 eV) in r²SCAN+rVV10, 8% in RPBE, 5% in rev-vdW-DF2 and 2% in HSE06. Against four of tungsten's fluorides, which also lack spin–orbit coupling, r²SCAN+rVV10 overbound by a mean 7% (0.9 eV). Removal energies haven't been checked against measurements, and aren't etch rates. They can jump by several eV between coverages, with how well the hole heals. Of about 1,600 whose remaining atoms another calculation also reached, a fifth were over 10% lower with the rest in its lowest known form. RPBE's removal energies can be far below the others'. In one test each on Si, TiN and HfO₂, relaxing the slabs in RPBE at its own volume raised them by 1, 5 and 19% (up to 0.65 eV), which closed under a fifth of that difference. A second search, twice as hard and from another seed, ended over 0.05 eV a cell above or below the first in 3 of 78 plain overlayers, and in 33 of 76 rebuilt layers. Those 33 differed by a median 3% of the mean reaction energy (0.04 eV), and four by over 10%. On the same structures and one k-point, VASP differed from our DFT code by a mean 0.7% in both 173 reaction energies (0.01 eV) and 100 removal energies (0.03 eV). Lower structures can still have been missed. A rebuilt layer's shift of levels depends on the structure that its search ended in, which all the methods share. In 76 such layers a second search moved it by a mean 22% (0.24 eV) in r²SCAN+rVV10, and by up to 2 eV, with a change of sign. It moved 78 plain overlayers' shifts by a mean 4%, and seven of those by 0.05 to 0.5 eV.", "lowest_structure_in_r²SCAN+rVV10": "Back bonds broken in the cell: 5. Added atoms that lie beneath a neighbour: 0. Atoms other than H, N, O, S and halogens that lie over 1.2 Å from the starting places that they best match: 1 C (up to 3.9 Å; 1 lifted by over 1.5 Å, and at most 3.9) and 1 Si (up to 2.4 Å). Still whole: 0 of the 3 HF. New bonds among the surface's own atoms: 2 Si–Si.", "reaction_energies_eV (negative is downhill)": [{"reaction": "HF(g) → HF(surface, split or whole)", "mean_from_the_starting_surface": {"r²SCAN+rVV10": -1.04, "RPBE": -0.68, "rev-vdW-DF2": -0.89, "HSE06": -0.84}, "methods_on_its_sign": "they agree", "mean_from_2_to_3_in_the_cell": {"r²SCAN+rVV10": -1.13, "RPBE": -0.88, "rev-vdW-DF2": -1.0, "HSE06": -0.98}}], "taking_off_an_atom": {"about": "The energy to take one atom of the surface into the gas, alone or with ligands from within 5 Å. PET-MAD-S ranked up to 12 unlike atoms that have enough within that reach, mostly with only their own and the nearest others, and DFT relaxed what the easiest of those left behind. That had no further search, so each value is an upper bound on its reaction's energy in this cell. A lone atom was taken from a modified site. Bonds and moves are net changes, since a like atom can drop into the hole. Only these products were tried.", "from_this_surface": [{"leaves_as": "SiF(g)", "its_unpaired_electrons_in_r²SCAN+rVV10": 1, "energy_eV": {"r²SCAN+rVV10": 8.03, "RPBE": 6.69, "rev-vdW-DF2": 7.56, "HSE06": 7.74}, "methods_on_the_sign": "they agree", "bonds_cut": {"C–Si": 2, "Si–Si": 1, "Si–H": 1, "Si–F": 1}, "net_bonds_gained_by_the_rest": {"Si–H": 1}, "its_ligands": "It had none of its 1 ligand, and took 1 from other atoms.", "atoms_tried": 7, "largest_move_of_the_rest_Å": 1.57, "with_the_rest_in_its_lowest_known_form": {"about": "Another calculation reached a lower structure of the remaining atoms, by taking SiHF₂ off the surface with added HF (4 in the cell). Getting there from this one may take several hops, which weren't calculated.", "energy_eV": {"r²SCAN+rVV10": 5.74, "RPBE": 5.11, "rev-vdW-DF2": 5.53, "HSE06": 5.54}}}], "from_the_starting_surface": [{"leaves_as": "SiH(g)", "its_unpaired_electrons_in_r²SCAN+rVV10": 1, "energy_eV": {"r²SCAN+rVV10": 8.94, "RPBE": 7.86, "rev-vdW-DF2": 8.6, "HSE06": 8.72}, "methods_on_the_sign": "they agree", "bonds_cut": {"C–Si": 3, "Si–H": 2}, "net_bonds_gained_by_the_rest": {"C–H": 1}, "its_ligands": "It had 1 of its 1 ligand, but by the net change it left 1 of those behind, and took 1 from other atoms.", "atoms_tried": 1, "largest_move_of_the_rest_Å": 1.93}]}, "the_modified_layer": {"about": "All in r²SCAN+rVV10, as means over each group. For the surface's own atoms, two numbers are the values before and after the modification. Bonds are judged by distance. A back bond joins two of the starting surface's atoms, other than H and terminal groups, and counts as broken once it's 25% longer or another atom has gone into it. ICOHP (more negative for a stronger covalent bond, and not a bond energy) and the bond order ICOBI come from our DFT code's own, still provisional projection, and compare only between bonds of the same elements. Bader's charges are left out where their basins are in doubt. Löwdin's depend on the projection, and show only trends. The starting surface already has atoms like the added ones, so which count as added, here and in the structure, goes only by matching their places, and differs from the net change. That also counts any contact that has only slipped across our limit for a bond, with hardly a move.", "added_atoms": [{"atoms": "3 F, bonded to 1 Si", "height_over_those_Å": 1.61, "Bader_charge_e": -0.88, "Löwdin_charge_e": -0.48, "F–Si": {"length_Å": 1.608, "ICOHP_eV": -8.57, "ICOBI": 0.65}}, {"atoms": "2 H, bonded to 1 C", "height_over_those_Å": 0.5, "Bader_charge_e": 0.03, "Löwdin_charge_e": 0.22, "H–C": {"length_Å": 1.092, "ICOHP_eV": -8.13, "ICOBI": 0.93}}, {"atoms": "1 H, bonded to 1 Si", "height_over_those_Å": 1.49, "Bader_charge_e": -0.71, "Löwdin_charge_e": -0.15, "H–Si": {"length_Å": 1.495, "ICOHP_eV": -6.26, "ICOBI": 0.81}}], "net_change_in_the_count_of_H_atoms, by_their_bonds_to_atoms_other_than_H": {"H on C": 5, "H on Si": -2}, "lowest_and_highest_added_atom_over_the_starting_top_Å": [-2.58, 2.29], "mean_distance_to_the_nearest_like_added_atom_Å": {"H": 2.83, "F": 6.13}, "the_surface's_atoms": [{"atoms": "1 lifted C, bonded to 2 H of the added atoms", "rise_Å": 3.89, "Bader_charge_e": [-2.89, -0.75], "change_of_Löwdin_charge_e": 0.29, "back_bonds_an_atom": {"before": 4.0, "kept": 1.0, "broken": 3.0}, "kept_back_bonds": {"to": "Si", "length_Å": [1.879, 1.871], "ICOHP_eV": [-7.02, -7.33], "ICOBI": [0.842, 0.956]}}, {"atoms": "3 Si, bonded to 1 F of the added atoms", "rise_Å": -0.03, "Bader_charge_e": [2.87, 3.05], "change_of_Löwdin_charge_e": 0.44, "back_bonds_an_atom": {"before": 3.0, "kept": 3.0}, "kept_back_bonds": {"to": "C", "length_Å": [1.879, 1.855], "ICOHP_eV": [-7.02, -7.49], "ICOBI": [0.842, 0.821]}}, {"atoms": "1 Si, bonded to 1 H of the added atoms", "rise_Å": -0.07, "Bader_charge_e": [2.88, 2.86], "change_of_Löwdin_charge_e": -0.12, "back_bonds_an_atom": {"before": 4.0, "kept": 3.0, "broken": 1.0}, "kept_back_bonds": {"to": "C", "length_Å": [1.885, 1.869], "ICOHP_eV": [-7.13, -7.22], "ICOBI": [0.825, 0.855]}}], "broken_back_bonds_in_the_cell": 5}, "levels_eV": {"about": "The edges are the highest filled and lowest empty levels on the mesh, from the vacuum over the top face. The whole slab's are often states of its untreated back, so the upper half's take only levels with a third or more of their weight above about the starting slab's middle, and can jump by 1 eV or more as a level crosses that share. They are a thin slab's, which may be surface states, and aren't the bulk's ionisation energy or electron affinity.", "edges": {"r²SCAN+rVV10": {"before": {"whole_slab": [-6.13, -3.29], "upper_half": [-6.39, -3.29]}, "after": {"whole_slab": [-6.19, -3.48], "upper_half": [-6.19, -3.48]}}, "HSE06": {"before": {"whole_slab": [-6.5, -3.08], "upper_half": [-6.76, -3.08]}, "after": {"whole_slab": [-6.6, -3.32], "upper_half": [-6.6, -3.32]}}}, "rise_of_the_vacuum_level_over_the_held_atoms'_potential": {"r²SCAN+rVV10": 0.11, "RPBE": 0.09, "rev-vdW-DF2": 0.1, "HSE06": 0.16}}, "other_structures": {"others_that_r²SCAN+rVV10_relaxed_to_within_0.01_to_0.2_eV_a_cell": 5, "some_with_other_sites_or_bonds (which needn't be the next lowest)": [{"r²SCAN+rVV10_energy_above_this_one_eV_a_cell": 0.25, "added_atoms": "3 F bonded to 1 Si; 2 H bonded to 1 Si; 1 H bonded to 1 C. Broken bonds of the surface's own: 3."}]}, "structure": {"about": "Relaxed in r²SCAN+rVV10, in Cartesian Å, and without its 60 deepest atoms.", "cell": [[10.652, 0.0, 0.0], [-5.326, 9.225, 0.0], [0.0, 0.0, 30.0]], "added": ["H -0.61 5.50 15.05", "H -0.59 3.72 15.05", "F -2.64 7.69 12.85", "F 8.01 1.54 12.85", "F 2.66 4.61 12.85", "H -0.91 4.61 10.19"], "others": ["H 0.88 4.63 14.63", "C -0.21 4.61 14.54", "H 0.62 7.24 12.81", "H 0.62 1.98 12.81", "H 5.31 6.16 12.76", "H 5.31 3.06 12.76", "H 2.83 7.69 12.75", "H 2.83 1.54 12.75", "H 5.27 9.07 12.75", "H 5.27 0.16 12.75", "Si -0.74 4.61 12.75", "H -2.23 4.61 12.69", "Si 0.16 2.77 11.63", "Si 0.16 6.45 11.63", "Si 2.71 7.68 11.28", "Si 2.71 1.55 11.28", "Si 5.32 9.18 11.28", "Si 5.32 0.05 11.28", "Si 5.32 3.07 11.27", "Si 5.32 6.15 11.27", "Si -2.66 7.73 11.25", "Si 8.00 1.49 11.25", "Si 2.66 4.61 11.24", "H -3.00 5.42 11.04", "H 7.66 3.80 11.04", "C 1.78 3.08 10.68", "C 1.78 6.15 10.68", "C 9.76 1.51 10.68", "C -0.89 7.71 10.68", "C 1.78 0.03 10.67", "C 1.78 9.20 10.67", "C 4.44 4.61 10.66", "C -3.57 6.25 10.63", "C 7.08 2.97 10.63", "C 4.46 7.67 10.61", "C 4.46 1.56 10.61", "Si 1.76 3.08 8.79", "Si 1.76 6.15 8.79", "Si -0.88 1.54 8.78", "Si -0.88 7.68 8.78", "Si 1.78 0.01 8.77", "Si 1.78 9.22 8.77", "Si 4.44 4.61 8.76", "Si 7.10 3.06 8.76", "Si -3.55 6.16 8.76", "Si 4.44 7.68 8.74", "Si 4.44 1.54 8.74", "Si -0.89 4.61 8.69", "C 2.66 4.61 8.15", "C 0.00 3.07 8.13", "C 0.00 6.16 8.13", "C 7.98 4.61 8.13", "C -2.66 7.70 8.13", "C 7.99 1.53 8.13", "C 0.00 0.00 8.13", "C 0.00 9.22 8.13", "C 2.66 1.54 8.13", "C 2.66 7.68 8.13", "C 5.33 3.08 8.11", "C 5.33 6.15 8.11"]}, "beyond_DFT": {"method": "The RPA is exact exchange and the random-phase approximation's correlation on PBEsol's orbitals, in our DFT code, as single points without spin on the r²SCAN+rVV10 structures, and rSE adds renormalised single excitations. The slabs have one shifted k-point, or 2×2 where that needed a large correction, and 10 Å or more of vacuum, and the response a cutoff of 200 eV, with our DFT code's own corrections for the mesh and that cutoff. A 2×2 mesh moved three such energies by at most 2%, and six with large corrections by 1 to 22% (about 0.02 eV at most). 400 eV moved three on Si(100) by about 1%. These values haven't been checked against measurements.", "k_mesh": "1×1", "reaction": "HF(g) → HF(surface, split or whole)", "mean_from_the_starting_surface_eV": {"RPA": -0.81, "RPA+rSE": -1.0}}, "run_times": ["r²SCAN+rVV10 relaxation of the starting surface in our DFT code, with other functionals' single points (120 atoms): 1,669 s on 16 vCPUs (Intel Xeon).", "r²SCAN+rVV10 relaxations of a gas in our DFT code, with other functionals' single points, 3 runs (2 atoms): 476 to 1,851 s each on 8 vCPUs (AMD EPYC).", "relaxations with the treatment undone, on the learned potential PET-MAD-S (1.6): 23 s on 16 vCPUs (AMD EPYC 9755).", "r²SCAN+rVV10 relaxations of the surfaces that products leave behind, in our DFT code, with other functionals' single points, 4 runs (118 to 124 atoms): 731 to 4,054 s each on 16 vCPUs (AMD EPYC, Intel Xeon).", "HSE06 single points in our DFT code, from r²SCAN+rVV10's states (120 atoms): 1,717 s on 32 vCPUs (Intel Xeon).", "HSE06 single points in our DFT code, from r²SCAN+rVV10's states, 3 runs (118 to 126 atoms): 40 to 60 s each on one H100.", "basin hopping on the learned potentials PET-MAD-XS and PET-MAD-S (1.6), 5 runs (126 atoms): 1,531 to 2,948 s each on 16 vCPUs (AMD EPYC).", "random changes to structures, with no calculation: 8 s on 4 vCPUs (Intel Xeon).", "relaxations with a learned potential, and not DFT, 4 runs (126 atoms): 1 to 23 s each on one shared H100.", "r²SCAN+rVV10 relaxations of a coverage's candidates in our DFT code, with other functionals' single points (126 atoms): 2,380 s on 16 vCPUs (Intel Xeon).", "the RPA on PBEsol's orbitals, in our DFT code, 2 runs (120 to 126 atoms): 37 to 38 s each on one H100.", "the RPA on PBEsol's orbitals, in our DFT code (2 atoms): 10 s on one H200."]}